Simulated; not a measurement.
{"formula": "TbPdGa2", "space_group": "Cmcm", "property": "Bader charges", "method": {"name": "r²SCAN, with Bader's analysis of the density", "program": "our DFT code", "known_error": "In our tests on ten compounds of lanthanides with 4f in the core, our DFT code's charge on the lanthanide was 0.03 to 0.08 e higher than VASP's, and no other element's differed by more."}, "notes": ["A Bader charge is not an oxidation state: in a salt it's usually smaller, and in an alloy it also counts how the atoms share the space.", "Our own script averages the atoms' charges, and gives any maximum of the density on a bond between two like atoms of a non-metal or metalloid to those atoms.", "Electrons between the atoms, as in an electride, count as an atom's unless the density has a maximum there.", "The remaining notes are on the crystal's structure and ground state.", "Tb is calculated as trivalent, with its 4f electrons held in the core, so their moment and levels are left out. Its PAW file is pslibrary's, regenerated with an added f projector that was set by agreement with VASP."], "values": {"mean_charges_e": {"Tb": 1.56, "Pd": -1.12, "Ga": -0.22}, "mean_basin_volumes_Å3": {"Tb": 16.9, "Pd": 21.2, "Ga": 17.7}}, "structure": {"cell": {"a": 4.418, "b": 10.105, "c": 6.577}, "sites": [["Tb", "4c", 0, 0.0896, 0.25], ["Pd", "4c", 0, 0.7998, 0.25], ["Ga", "8f", 0, 0.3729, 0.0546]], "relaxed_in": "r²SCAN", "starting_structure": "a calculated one from the Materials Project"}, "ground_state": {"method": "r²SCAN", "program": "our DFT code", "energy_above_hull_meV_per_atom": 0, "magnetic_order_without_4f_moments": "none"}, "run_times": {"this_property": ["Our DFT code, r²SCAN single point with Bader charges (8 atoms, 600 k-points): 28 s on 4 vCPUs (AMD EPYC)."]}}